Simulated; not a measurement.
{"material": "amorphous SiO₂/largely crystalline HfO₂ with an oxide layer of 75% Sr and 25% Ta", "family": "dipole layers between amorphous silica and largely crystalline hafnia", "design": {"dopant": "Sr", "codopant": "Ta", "share": 25}, "added_cations_1e14_per_cm2": {"Sr": 5.44, "Ta": 1.81}, "method": "Learned potentials made this structure. NEP89 quenched the two films, and PET-MAD relaxed them, and then, with every mass set to 25 u, melted the middle of the stack at 5000 K, held it at 3200 K for 4.5 ps, cooled it to 1400 K in 9 ps and then to 100 K, and relaxed it. r²SCAN at 500 eV (PAW, Γ point, dipole correction) then relaxed it for up to 12 steps, towards 0.12 eV/Å. Atoms tagged 0 stayed where the potentials put them, and those tagged 2 moved as one body. The undoped stacks' and crystalline oxides' values were calculated beforehand in the DFT code, with the same PAW files. A threshold shift is the vacuum step of a blank, which is the same stack with a layer of HfO₂, less this stack's.", "check_against_measurements": "This method missed its check: for six elements, differences between mean shifts were 0.32 V off, where 0.25 was allowed and predicting no change gives 0.44. That supports a large change's direction, and not its size. The other quantities are unchecked. Measured with Sr alone, in other stacks: the most negative of five caps of unknown dose (Kirsch et al., Applied Physics Letters, 2008), whose shifts were 0.25 to 0.6 V in size (Sivasubramani et al., VLSI Symposium 2007).", "limits": "There is no silicon channel, gate metal or fixed charge, and the layer was put at the interface by hand. The potentials have no explicit long-range electrostatics. PET-MAD's energies favour large dipoles more than r²SCAN's do, so it probably exaggerates differences between layers. The slab's free faces can set its gap. The melt's height is fixed by an assumed volume for each oxide, which the added thickness mostly repeats.", "note": "This is one small glass. Its step scatters from glass to glass by 0.6 to 1.2 V, depending on the layer, so only the mean of many is a prediction. A state's shares are as the DFT code divides it among the atoms, and another division would give other shares.", "zero_of_the_shifts": "The blank only adds HfO₂ to HfO₂, which should shift nothing, yet its vacuum step lies 0.26 ± 0.05 V from that of the stack with no layer, for an unknown cause. So the zero of these shifts is unsure by about that much, and those from the blank were mostly more negative than the measured ones.", "threshold_shift_of_all_cells_V": {"mean": -0.908, "standard_error": 0.078, "cells": 128, "mean_from_the_stack_with_no_layer": -0.643}, "r2SCAN": {"vacuum_step_hafnia_less_silica_eV": 0.029, "slab_gap_eV": 4.109, "highest_filled_state_shares": {"Si": 0.0, "O": 0.93, "Hf": 0.06, "Ta": 0.0, "Sr": 0.01}, "lowest_empty_state_shares": {"Si": 0.27, "O": 0.66, "Hf": 0.0, "Ta": 0.01, "Sr": 0.05}, "threshold_shift_V": -1.569, "largest_force_left_eV_per_angstrom": 0.707, "dopants": {"Sr": {"effective_coordination_number": 4.98, "oxygen_bond_angstrom": 2.513, "share_of_its_oxygens_on_Si": 0.64, "share_of_its_oxygens_on_Hf": 0.36}, "Ta": {"effective_coordination_number": 5.23, "oxygen_bond_angstrom": 1.977, "share_of_its_oxygens_on_Si": 0.3, "share_of_its_oxygens_on_Hf": 0.6}}, "Si_O_Si_bridges": 42, "oxygens_on_one_Si": 12, "O_O_bonds": 0}, "structure_from_the_learned_potentials": {"cell_angstrom": [10.5, 10.5, 30.0], "elements": "Si O Si O O O O Si Si Si O Si Si O O O O O Si O O O Si Si O O Si O O Si Si O Si O O O O O Si O O Si O O O O O Si Si O O O O Si Si O O O O O O Si Si O O O O Si O Si O O O Hf Hf O Hf Hf O Hf Hf O O O O O O O O O Hf Hf Hf O O O O O O O Hf Hf Hf Hf O O O O Hf O O O Hf O O Hf O O O O O Hf O O O O O Hf O O O O Hf O Hf Hf Hf Hf O O O O O Hf O O Ta Sr Ta O Sr O Sr O O O Sr Sr O O Sr O O", "tags": "1111100100001101100111010101011000010011100001010010110000011100101110112221112112112111112221111212111212121111121222121121221211121111121112211111111111111111111", "positions_angstrom": [[8.732, 7.031, 14.926], [8.892, 0.161, 12.91], [1.762, 4.233, 10.949], [3.526, 0.582, 12.26], [7.263, 0.233, 10.162], [4.228, 0.771, 6.322], [3.615, 0.023, 8.677], [8.788, 6.15, 9.578], [8.544, 1.323, 6.438], [1.654, 8.799, 6.942], [7.317, 7.693, 6.419], [6.32, 3.353, 6.474], [6.21, 6.987, 12.982], [6.626, 3.226, 10.758], [10.498, 6.438, 8.863], [7.62, 6.853, 13.753], [8.76, 7.315, 10.617], [3.289, 8.769, 6.773], [4.272, 9.977, 7.292], [9.292, 8.62, 14.782], [0.887, 0.426, 12.553], [9.975, 6.013, 14.744], [1.027, 1.058, 6.153], [5.554, 3.091, 9.519], [3.034, 5.487, 8.339], [4.48, 2.001, 10.163], [7.544, 6.204, 7.062], [0.362, 4.576, 11.724], [8.376, 9.32, 8.302], [6.621, 4.29, 12.05], [9.399, 3.878, 11.431], [3.107, 3.1, 7.448], [0.102, 6.146, 7.284], [7.594, 2.522, 5.889], [7.888, 10.376, 6.022], [8.212, 4.155, 12.481], [9.104, 5.886, 6.755], [1.35, 9.315, 8.484], [3.189, 1.684, 11.098], [9.841, 10.466, 10.311], [8.922, 4.593, 10.001], [2.081, 4.222, 7.983], [1.308, 1.248, 7.759], [0.946, 4.78, 6.976], [2.177, 1.953, 5.375], [2.552, 3.031, 11.702], [8.712, 1.345, 8.082], [2.283, 10.073, 12.894], [7.343, 9.203, 7.022], [6.665, 4.953, 6.482], [9.699, 2.28, 11.409], [1.139, 9.95, 5.895], [2.568, 9.804, 14.44], [3.853, 5.823, 9.686], [8.544, 0.18, 9.206], [5.803, 9.532, 7.414], [6.145, 2.661, 7.952], [0.892, 7.412, 6.634], [7.179, 6.339, 8.641], [5.942, 8.458, 12.428], [1.437, 3.747, 9.415], [9.975, 0.733, 11.819], [2.012, 0.276, 8.87], [4.918, 3.121, 5.637], [2.15, 8.632, 12.213], [10.025, 1.533, 5.793], [1.95, 0.965, 10.285], [8.731, 10.176, 14.56], [4.896, 4.554, 9.594], [3.613, 2.255, 6.148], [4.364, 7.288, 9.73], [5.554, 3.858, 13.172], [2.152, 9.757, 22.776], [9.158, 8.086, 23.906], [0.418, 5.649, 22.298], [7.849, 3.975, 17.451], [9.149, 2.749, 21.681], [9.212, 2.364, 16.908], [9.167, 4.66, 22.803], [3.985, 5.57, 18.404], [5.65, 8.037, 20.157], [7.408, 6.841, 24.034], [2.312, 7.186, 18.453], [7.31, 1.169, 21.492], [5.656, 1.694, 23.48], [1.377, 5.989, 16.397], [7.383, 9.046, 20.527], [1.815, 2.901, 15.935], [7.815, 6.922, 16.302], [5.685, 1.973, 19.579], [3.899, 0.358, 23.313], [7.4, 0.358, 23.325], [5.655, 8.094, 23.9], [5.809, 7.257, 18.279], [3.911, 3.732, 21.278], [2.112, 1.898, 19.81], [0.372, 1.198, 21.525], [3.91, 9.28, 24.616], [2.624, 4.726, 14.34], [9.158, 1.69, 23.496], [0.247, 0.442, 19.633], [2.155, 2.813, 17.955], [3.835, 0.43, 19.458], [3.918, 5.652, 22.296], [3.901, 9.046, 20.486], [2.157, 1.694, 23.478], [5.882, 4.774, 18.744], [2.147, 7.187, 22.099], [7.465, 5.926, 18.124], [3.955, 1.172, 21.458], [0.317, 9.036, 20.627], [4.052, 6.396, 20.329], [2.158, 2.78, 21.702], [5.668, 4.666, 22.793], [2.152, 4.637, 18.978], [0.397, 0.356, 23.323], [5.649, 7.186, 22.094], [3.908, 6.839, 24.037], [9.702, 3.309, 15.202], [0.404, 9.276, 24.625], [5.382, 3.354, 15.772], [7.418, 0.5, 19.536], [7.398, 9.279, 24.625], [0.346, 1.487, 17.83], [2.167, 4.664, 22.795], [0.408, 6.835, 24.043], [7.412, 3.735, 21.27], [7.423, 5.65, 22.296], [0.39, 3.735, 21.273], [3.998, 3.585, 17.908], [0.475, 6.45, 20.359], [5.657, 9.759, 22.764], [5.98, 3.003, 17.734], [5.646, 9.946, 18.898], [0.71, 5.878, 18.336], [9.126, 7.992, 20.166], [5.654, 2.746, 21.654], [2.154, 8.089, 23.905], [7.408, 1.387, 17.549], [7.481, 6.43, 20.252], [9.074, 1.842, 19.785], [9.161, 7.183, 22.098], [9.152, 9.753, 22.779], [2.114, 8.111, 20.216], [4.25, 5.787, 16.326], [4.976, 6.426, 13.92], [0.731, 4.408, 15.484], [6.276, 0.388, 12.529], [4.484, 4.682, 14.798], [9.328, 6.828, 18.46], [2.495, 7.251, 14.34], [3.398, 1.121, 17.628], [0.609, 8.047, 10.6], [9.528, 0.622, 15.601], [2.705, 5.552, 10.9], [7.136, 10.217, 14.708], [6.427, 9.115, 16.704], [1.516, 10.48, 16.403], [6.348, 5.881, 11.722], [9.1, 9.843, 18.93], [6.399, 8.287, 10.097], [1.996, 9.906, 19.03], [0.099, 4.077, 17.435]]}, "structure_after_r2SCAN": {"cell_angstrom": [10.5, 10.5, 30.0], "elements": "Si O Si O O O O Si Si Si O Si Si O O O O O Si O O O Si Si O O Si O O Si Si O Si O O O O O Si O O Si O O O O O Si Si O O O O Si Si O O O O O O Si Si O O O O Si O Si O O O Hf Hf O Hf Hf O Hf Hf O O O O O O O O O Hf Hf Hf O O O O O O O Hf Hf Hf Hf O O O O Hf O O O Hf O O Hf O O O O O Hf O O O O O Hf O O O O Hf O Hf Hf Hf Hf O O O O O Hf O O Ta Sr Ta O Sr O Sr O O O Sr Sr O O Sr O O", "tags": "1111100100001101100111010101011000010011100001010010110000011100101110112221112112112111112221111212111212121111121222121121221211121111121112211111111111111111111", "positions_angstrom": [[9.235, 7.424, 14.587], [9.046, 0.55, 12.711], [1.827, 4.307, 10.942], [3.679, 0.69, 12.085], [7.271, 0.233, 10.162], [4.228, 0.771, 6.322], [3.615, 0.023, 8.677], [8.8, 6.233, 9.558], [8.544, 1.323, 6.438], [1.654, 8.799, 6.942], [7.317, 7.693, 6.419], [6.32, 3.353, 6.474], [6.606, 7.022, 12.914], [6.668, 3.244, 10.716], [10.498, 6.438, 8.863], [8.115, 7.089, 13.464], [8.806, 7.427, 10.563], [3.289, 8.769, 6.773], [4.272, 9.977, 7.292], [9.75, 8.994, 14.352], [1.022, 0.488, 12.416], [10.469, 6.39, 14.306], [1.027, 1.058, 6.153], [5.599, 3.173, 9.482], [3.034, 5.487, 8.339], [4.448, 2.155, 10.021], [7.544, 6.204, 7.062], [0.422, 4.812, 11.64], [8.376, 9.32, 8.302], [6.716, 4.291, 12.015], [9.5, 3.988, 11.375], [3.107, 3.1, 7.448], [0.102, 6.146, 7.284], [7.594, 2.522, 5.889], [7.888, 10.376, 6.022], [8.311, 4.087, 12.457], [9.104, 5.886, 6.755], [1.35, 9.315, 8.484], [3.226, 1.806, 11.001], [9.905, 10.588, 10.192], [8.921, 4.678, 9.989], [2.081, 4.222, 7.983], [1.308, 1.248, 7.759], [0.946, 4.78, 6.976], [2.177, 1.953, 5.375], [2.583, 3.108, 11.714], [8.712, 1.345, 8.082], [2.45, 10.238, 12.771], [7.343, 9.203, 7.022], [6.665, 4.953, 6.482], [10.001, 2.47, 11.21], [1.139, 9.95, 5.895], [2.84, 10.2, 14.321], [3.916, 5.88, 9.619], [8.544, 0.18, 9.206], [5.803, 9.532, 7.414], [6.145, 2.661, 7.952], [0.892, 7.412, 6.634], [7.179, 6.339, 8.641], [6.072, 8.464, 12.447], [1.472, 3.782, 9.43], [10.182, 0.913, 11.606], [2.012, 0.276, 8.87], [4.918, 3.121, 5.637], [2.414, 8.75, 12.204], [10.025, 1.533, 5.793], [1.972, 1.093, 10.22], [9.135, 10.558, 14.311], [5.02, 4.671, 9.524], [3.613, 2.255, 6.148], [4.389, 7.356, 9.649], [5.609, 3.866, 13.095], [2.976, 10.419, 22.528], [9.982, 8.747, 23.659], [1.242, 6.311, 22.05], [8.704, 4.539, 17.218], [9.977, 3.419, 21.454], [10.027, 2.92, 16.651], [9.991, 5.321, 22.556], [4.734, 6.041, 18.254], [6.448, 8.691, 19.904], [8.232, 7.502, 23.786], [3.055, 7.796, 18.17], [8.192, 1.86, 21.273], [6.48, 2.355, 23.233], [1.797, 6.817, 16.074], [8.209, 9.686, 20.285], [3.124, 3.905, 15.625], [8.514, 7.35, 16.037], [6.567, 2.582, 19.404], [4.723, 1.02, 23.066], [8.224, 1.019, 23.077], [6.479, 8.756, 23.652], [6.697, 7.891, 18.052], [4.735, 4.411, 21.002], [2.863, 2.517, 19.548], [1.178, 1.88, 21.291], [4.734, 9.942, 24.369], [2.835, 5.509, 13.89], [9.982, 2.351, 23.249], [1.06, 1.097, 19.433], [2.932, 3.369, 17.647], [4.627, 1.053, 19.211], [4.742, 6.314, 22.049], [4.692, 9.689, 20.233], [2.981, 2.355, 23.231], [6.692, 5.37, 18.503], [2.971, 7.848, 21.852], [8.26, 6.501, 17.916], [4.749, 1.847, 21.202], [1.107, 9.697, 20.406], [4.829, 7.064, 20.077], [2.983, 3.436, 21.447], [6.492, 5.328, 22.546], [2.9, 5.222, 18.675], [1.221, 1.017, 23.076], [6.472, 7.848, 21.846], [4.732, 7.5, 23.789], [10.701, 3.674, 14.928], [1.228, 9.937, 24.377], [6.042, 3.762, 15.686], [8.242, 1.154, 19.367], [8.221, 9.94, 24.377], [1.183, 2.009, 17.466], [2.991, 5.325, 22.547], [1.232, 7.496, 23.795], [8.236, 4.397, 21.022], [8.247, 6.312, 22.048], [1.216, 4.407, 21.022], [4.825, 4.011, 17.982], [1.272, 7.101, 20.086], [6.481, 10.42, 22.517], [6.822, 3.56, 17.572], [6.46, 10.594, 18.71], [1.471, 6.486, 18.047], [9.947, 8.614, 19.918], [6.475, 3.422, 21.431], [2.978, 8.751, 23.657], [8.218, 1.966, 17.37], [8.322, 7.044, 20.024], [9.932, 2.487, 19.501], [9.985, 7.844, 21.851], [9.976, 10.415, 22.531], [2.904, 8.719, 19.958], [4.613, 6.109, 16.208], [5.561, 6.388, 13.966], [1.38, 5.211, 15.084], [6.428, 0.483, 12.529], [4.741, 4.756, 14.837], [10.102, 7.47, 18.181], [3.602, 7.792, 14.306], [4.081, 1.632, 17.35], [0.788, 7.608, 11.04], [9.951, 0.94, 15.392], [2.785, 5.617, 10.845], [7.546, 10.488, 14.605], [7.821, 9.776, 16.805], [2.181, 10.521, 16.521], [6.605, 5.897, 11.666], [9.914, 10.458, 18.643], [6.409, 8.349, 10.082], [2.79, 10.506, 18.847], [0.995, 4.608, 17.106]]}, "run_times": ["melt and quench of 2 cells with the learned potential PET-MAD, 64 runs (163 atoms): 2,571 to 5,003 s each on 4 vCPUs (AMD EPYC, Intel Xeon).", "r²SCAN relaxation, 128 runs (163 atoms): 130 to 856 s each on 16 vCPUs (AMD EPYC, Intel Xeon).", "HSE06 single point, 4 runs (163 atoms): 419 to 709 s each on 16 vCPUs (AMD EPYC, Intel Xeon)."]}